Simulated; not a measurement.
{"formula": "Ba6RhP2I3", "space_group": "C2/m", "property": "Bader charges", "method": {"name": "r²SCAN+rVV10, with Bader's analysis of the density", "program": "our DFT code", "known_error": "In our tests on over 100 crystals, our DFT code's and VASP's mean charges of an element differed by 0.01 e in the median, and by about 0.3 e at most, in perchlorates, where our DFT code's match a calculation with all the electrons."}, "notes": ["A Bader charge is not an oxidation state: in a salt it's usually smaller, and in an alloy it also counts how the atoms share the space.", "Our own script averages the atoms' charges, and gives any maximum of the density on a bond between two like atoms of a non-metal or metalloid to those atoms.", "The values leave out spin–orbit coupling.", "The remaining notes are on the crystal's structure and ground state.", "In our tests on compounds of Rh, Ir, Pd, Pt or Au with oxygen or a halogen, the gap in r²SCAN+rVV10 was typically 30 to 50% narrower than HSE06's, which may itself be too wide."], "values": {"mean_charges_e": {"Ba": 1.3, "Rh": -1.59, "P": -1.86, "I": -0.82}, "mean_basin_volumes_Å3": {"Ba": 29.9, "Rh": 39.4, "P": 42.9, "I": 53.5}}, "structure": {"cell": {"a": 8.065, "b": 13.967, "c": 8.69, "beta": 108.03}, "sites": [["Ba", "4i", 0.2588, 0, 0.802], ["Ba", "8j", 0.2282, 0.1624, 0.1973], ["Rh", "2a", 0, 0, 0], ["P", "4g", 0, 0.3335, 0], ["I", "2d", 0, 0.5, 0.5], ["I", "4h", 0, 0.1688, 0.5]], "relaxed_in": "r²SCAN+rVV10", "starting_structure": "a calculated one from the Alexandria database"}, "ground_state": {"method": "r²SCAN+rVV10", "program": "our DFT code", "energy_above_hull_meV_per_atom": 0, "magnetic_order": "none"}, "run_times": {"this_property": ["Our DFT code, r²SCAN+rVV10 single point with Bader charges (12 atoms, 100 k-points): 22 s on 16 vCPUs (Intel Xeon)."]}}